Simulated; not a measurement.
{"formula": "LaYCu2O2S2", "space_group": "P4mm", "property": "lattice thermal conductivity", "of": {"temperature_K": 300}, "method": {"name": "the phonons' Boltzmann equation with three-phonon, four-phonon and isotope scattering, and wave-like tunnelling between branches, on forces from r²SCAN", "program": "The DFT code, phono3py 4.13 and FourPhonon 1.3, with our own scripts for the force constants", "known_error": "In our tests near 300 K, some in PBEsol, crystals that were too anharmonic for this method or had imaginary modes came out at 0.3 to 4 times the measured value."}, "notes": ["La and Y are ordered here on sites with like surroundings, over which a real sample may mix them at random. The conductivity is the ordered model's. Scattering by disorder is left out, so the disordered alloy's may be several times lower, above all where it mixes unlike masses.", "Wavevectors q are in the reciprocal axes of the conventional cell.", "The remaining notes are on the crystal's structure and ground state.", "r²SCAN binds monovalent Cu in oxides too weakly against divalent Cu and the metal, by about 0.1 eV for each Cu atom in our test against measurement. So it makes Cu₂O unstable against CuO and Cu, though the real one is stable.", "r²SCAN puts Cu's and Ag's filled d levels too high, so such a compound's gap is typically 0.6 to 1.1 eV too narrow, and can close."], "caution": "Some of these results are doubtful; see the notes after them.", "structure": {"cell": {"a": 3.898, "c": 8.435}, "sites": [["La", "1a", 0, 0, 0], ["Y", "1b", 0.5, 0.5, 0.285], ["Cu", "2c", 0.5, 0, 0.6387], ["O", "2c", 0.5, 0, 0.1568], ["S", "1a", 0, 0, 0.4778], ["S", "1b", 0.5, 0.5, 0.8089]], "relaxed_in": "r²SCAN", "starting_structure": "a calculated one from the Open Quantum Materials Database"}, "values": {"conductivity_W_per_m_K": null}, "ground_state": {"method": "r²SCAN", "program": "dft", "energy_above_hull_meV_per_atom": 29, "magnetic_order": "none"}, "notes_on_the_results": {"notes": ["The conductivity isn't settled, since at 300 K the calculated widths of its phonons are on average 12.7% of their frequencies, and we trust this perturbation theory only up to 8%. Without four-phonon scattering, whose calculated rates are unsure once they are so high, the mean width would be 6.5%. The fitted force constants give no imaginary phonon.", "The solution itself came to 2.19 W/(m K), as a mean over directions. That and the figures below may be far off, and count as no values. In our tests, crystals that were too anharmonic mostly came out at 0.4 to 0.9 times their measured conductivities, but CuI at 4 times. The force constants were fitted to the forces in 140 randomly displaced supercells, with Born charges found by perturbation theory with r²SCAN.", "By direction, the solution came to 2.95 W/(m K) in the plane of a and b, and 0.66 along c.", "The heat capacity is 2.30 MJ/(m³ K). In displacements as large as classical thermal motion's, the cubic forces are 18% of the harmonic ones. The strongest bonds set that figure, which says little of a loosely held atom. Over all the modes, most of which carry little heat, the phonons' widths are on average 12.7% of their frequencies, and would be 6.5% without four-phonon scattering. Four-phonon collisions make 17% of the scattering of those that carry the heat.", "Half of the heat is carried by phonons below 334 cm⁻¹, and nine tenths below 464, in a spectrum that reaches 594. Half is carried by free paths of over 3.6 nm, in modes that hold 5.9% of the heat capacity. Half is carried by phonons that are faster than 2.7 km/s, and half by those that live longer than 0.99 ps. These medians follow whichever modes still carry the heat, so more scattering can raise them. Those figures are of the mean over directions. In the worst one, half of the heat is carried by modes that hold 0.09% of the heat capacity, and the carriers' velocities have a median component that way of 2.0 km/s, and their lifetimes a median of 6.7 ps. In the best, those are 4.2%, 2.3 km/s and 0.95 ps.", "By frequency, in steps of 100 cm⁻¹ from zero, the shares of the heat are 29, 17, 3, 24, 22 and 6%. By branch, counted from the lowest at each wavevector, the first 6 carry 8, 11, 7, 1, 1 and 0%, and the other 18 together 73%.", "These are the 8 modes with the largest shares of the heat on this mesh of 1,183 wavevectors, each with its number of equivalent wavevectors, its frequency, speed and lifetime, and their joint share: branch 3 at q = (1/13, 0, 0), ×4, 37 cm⁻¹, 5.1 km/s, 8.1 ps, 2.4%; branch 2 at q = (1/13, 0, 1/7), ×8, 22 cm⁻¹, 2.5 km/s, 16 ps, 1.7%; branch 3 at q = (0, 0, 1/7), ×2, 25 cm⁻¹, 4.4 km/s, 17 ps, 1.5%; branch 3 at q = (1/13, 0, 1/7), ×8, 41 cm⁻¹, 4.4 km/s, 3.9 ps, 1.3%; branch 2 at q = (1/13, 0, 0), ×4, 18 cm⁻¹, 2.6 km/s, 15 ps, 1.1%; branch 21 at q = (1/13, 0, 1/7), ×8, 406 cm⁻¹, 11 km/s, 0.98 ps, 1.1%; branch 2 at q = (1/13, 1/13, 1/7), ×8, 31 cm⁻¹, 2.7 km/s, 8.6 ps, 1.0%; branch 1 at q = (1/13, 0, 0), ×4, 14 cm⁻¹, 2.3 km/s, 16 ps, 0.9%. The modes nearest Γ also stand for the longer waves that the mesh misses, so their shares, and those of the lowest frequencies, depend on the mesh. The four-phonon rates are sampled at random, so the lifetime and share of a mode that is scattered mostly that way can be far off.", "It would be 40% higher without four-phonon scattering, the same with one isotope of each element, and 4% lower by relaxation times, which treat every collision as resisting the flow. The rise without four-phonon scattering is more than those collisions' share suggests, partly since it rests on modes with little other scattering, which are sampled coarsely. Tunnelling between modes gives 11% of it, or 0.25 W/(m K), which is left out of the shares of the heat above. Our own correction for the longest sound waves, which phono3py's mesh samples poorly, gives 5% of the conductivity. In grains of 100 nm, whose walls scatter every phonon, it is 2.04 W/(m K), or 93% as much. That includes 0.25 W/(m K) of tunnelling, which was calculated again with the walls' scattering added to the modes' widths. Of the heat in those grains, tunnelling aside, half is carried below 349 cm⁻¹ and nine tenths below 470, and the lowest three branches carry 22%. With tunnelling, the conductivity within such a grain is 2.79 W/(m K) along a, 2.79 along b and 0.55 along c. Tunnelling isn't calculated again for the mean values without four-phonon scattering and with one isotope of each element, but is held at 0.25 W/(m K).", "By the fitted force constants, the lowest optical mode at Γ is 56 cm⁻¹, moving the atoms mostly perpendicular to c, with 57% of its kinetic energy on Cu, 18% on Y and 17% on La; and the lowest mode of the waves that double the cell, at Z, is 28 cm⁻¹, moving the atoms mostly perpendicular to c, with 36% of its kinetic energy on La, 27% on Y and 22% on Cu. Under 40 cm⁻¹ the fit can be off by tens of cm⁻¹, and can hide a weak instability. A mode can be low because its atoms are heavy, so these shares needn't show which atom is held most loosely.", "At 300 K its phonons are strongly damped. Heat then also shifts their frequencies, which is left out, and can change the value by a third or more.", "A separate calculation of its harmonic spectrum, by frozen waves, found no imaginary mode at its own wavevectors."]}, "run_times": {"this_property": ["Drawing of randomly displaced supercells: 1 s on 4 vCPUs (AMD EPYC).", "r²SCAN single point, 128 runs: from 9 s (24 atoms, 12 k-points) to 40 s (40 atoms, 10 k-points) on 4 vCPUs (AMD EPYC), summing to 49 min.", "r²SCAN single point, 16 runs: from 10 s (40 atoms, 12 k-points) to 20 s (40 atoms, 3×3×3 k-mesh) on 16 vCPUs (AMD EPYC), summing to 3.8 min.", "r²SCAN DFPT permittivity and Born charges with their ground state (8 atoms, 128 k-points, further k-points of its own for the field's response): 66 s on 4 vCPUs (AMD EPYC).", "phono3py and FourPhonon, phonon Boltzmann transport with three-phonon scattering and randomly sampled four-phonon processes, after a fit of force constants to given forces (8 atoms, 1,183 three-phonon q-points): 2.6 min on 16 vCPUs (AMD EPYC).", "Together these used 5.1 vCPU-hours."]}}